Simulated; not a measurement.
{"step": "Al(Me-amd)* → Al* + Me-amd*", "abbreviations": {"Me-amd": "N,N'-dimethylacetamidinate, C4H9N2"}, "face": "RuAl(100)", "about": "Part of a network of reactions for the thermal atomic layer deposition of RuAl on itself. The slab was cut from the crystal at rev-vdW-DF2's lattice (a = 2.993 Å), and is 8.8 Å thick, with its lowest 57% of atoms held and Al outermost. In rev-vdW-DF2 it had the lowest surface energy of 8 endings of 5 low-index faces that aren't polar, each in its smallest cell, at chemical potentials midway between those of the film's equilibria with its two neighbouring solids. In rev-vdW-DF2's tests of this slab with Cl, CO and an adatom, a finer k-mesh than the energies' moved an energy of adsorption by up to 0.02 eV (0.9%), a wider cell (where the site was the same) by 0.02 eV (0.9%), and more held layers by 0.02 eV (1.2%), where the percentages are of those energies' mean size.", "method": "Plane-wave PAW DFT in our DFT code. rev-vdW-DF2 made the structures and vibrations, from starts that learned potentials proposed, and r²SCAN+rVV10, optB88-vdW and RPBE are single points on those structures. optB88-vdW is close kin to rev-vdW-DF2, so their agreement shows little, and RPBE has no dispersion, so it binds large fragments too weakly. A star marks what is adsorbed. Each fragment is alone in its cell on a clean face, where a film that grows is crowded and rough. Energies are electronic, with no zero-point energy unless they say so. The slab is Al48Ru36, with its lowest 48 atoms held, in a cell of 1.07 nm² by 27.5 Å, with a dipole correction. Its k-mesh is 2×2 shifted for structures and 3×3 for energies, which are extrapolated from a Gaussian smearing of 0.2 eV. Each energy had a search for lower electronic states. rev-vdW-DF2's also tested for a magnet, and the other methods have spin only where it found one. Wavenumbers are with the slab held still, so by the reduced mass the stretch of a bond to one of its atoms is too low, by up to about half where that atom is much the lighter. Reactants and products are each at their lowest found, and apart, from runs that aren't among those timed here. Atoms count as bonded within 1.22 times the sum of their covalent radii plus 0.1 Å, and hollows of different stacking aren't told apart.", "search": "The learned potential PET-MAD began 32 scans, and refined the lowest, which it also tried at 24 other places. Another learned potential climbed from 32 copies of the lowest tops. DFT tried 2 of the lowest paths, and a lower one may exist. Moves between sites and conformers are taken to be faster than the step. One calculator jumped between all these structures, which is the likely cause of any warning on its trajectory's energy.", "known_errors": ["Against 15 barriers of small molecules on Ru, Rh, Ir and NiAl, derived from measurements (three are those of functionals that match molecular beams, one of them RPBE), the mean absolute error was 0.41 eV (46% of the mean size) in rev-vdW-DF2, 0.50 (55%) in r²SCAN+rVV10, 0.35 (39%) in optB88-vdW and 0.16 (18%) in RPBE. On average rev-vdW-DF2 put the 7 from the gas 0.56 eV (77%) too low, the 5 splittings on the surface 0.29 eV (31%) too low and the 3 recombinations 0.28 eV (22%) too high. In rev-vdW-DF2, 29 differences between them of over 0.2 eV (0.87 on average) were 58% off, and 86% had the right sign. So rev-vdW-DF2 missed our pass mark (0.2 eV and 25%, with differences under 50% off and 85% right in sign). RPBE met it. Trends between faces are barely tested. No measured case had a halogen, a precursor or a large ligand, or was on Mo or a silicide.", "In all 26 whole reactions that were checked against tabulated enthalpies (of metal halides, carbonyls and RuO₄), all four methods put the way from the gaseous precursor to the film too far uphill, by a mean 1.6 to 1.9 eV a molecule (47% to 57% of the mean size). Their spread doesn't show this error, and how it's shared among the steps is unknown.", "A random 162 steps were searched again on PET-MAD alone, about three times as hard and from another seed. In rev-vdW-DF2 its top was over 0.1 eV lower (about 14% of a typical barrier) in 24, and that much higher in 11. Only 10 of the lower ones were converged saddles that lead to the products, and those were at most 0.5 eV lower.", "As a test of the program alone, VASP made r²SCAN+rVV10 single points on the same structures for 1099 steps of smaller fragments without spin. Its barriers differed from our DFT code's by a mean 0.004 eV (0.6% of their mean size), and by at most 0.03."], "outcome": "The top is a saddle that was converged on DFT's forces, with a negative curvature along its mode. DFT relaxations from its two sides gave the structures before and after it. Those could stop at 0.05 eV/Å, so either may be a shelf and no true minimum.", "top_above_the_reactants_eV": {"rev-vdW-DF2": 0.19, "r²SCAN+rVV10": 0.13, "optB88-vdW": 0.27, "RPBE": 0.02, "range": "0.25 eV, 164% of their mean size (0.14 eV without RPBE)"}, "reaction_energy_eV": {"rev-vdW-DF2": -0.14, "r²SCAN+rVV10": -0.23, "optB88-vdW": -0.07, "RPBE": -0.63, "range": "0.56 eV, 209% of their mean size (0.16 eV without RPBE)", "signs": "agree"}, "rates": {"about": "By transition-state theory, at kT/h over the highest in free energy of the top and the two sides, with no tunnelling, diffusion or count of equivalent paths. Where two fragments meet, a constant is per site, and is to be multiplied by both coverages. The adsorbate's atoms vibrate harmonically on a rigid slab, with imaginary modes and those under 50 cm⁻¹ raised to that, which understates the entropy of what is loosely bound.", "°C": [200, 300, 400], "forward": {"rev-vdW-DF2_zero_point_change_to_the_top_eV": 0.03, "rev-vdW-DF2_prefactor_over_the_top_at_300_°C_per_s": "5.2e+13", "log10_rate_constant_per_s": {"rev-vdW-DF2": [11.3, 11.8, 12.1], "r²SCAN+rVV10": [12.0, 12.3, 12.6], "optB88-vdW": [10.5, 11.1, 11.6], "RPBE": [13.0, 13.1, 13.1], "range": [2.5, 2.0, 1.5], "range_without_RPBE": [1.5, 1.2, 1.0]}}, "backward": {"rev-vdW-DF2_zero_point_change_to_the_top_eV": -0.01, "rev-vdW-DF2_prefactor_over_the_top_at_300_°C_per_s": "2.0e+12", "log10_rate_constant_per_s": {"rev-vdW-DF2": [8.9, 9.5, 9.9], "r²SCAN+rVV10": [8.5, 9.2, 9.7], "optB88-vdW": [8.8, 9.4, 9.9], "RPBE": [5.4, 6.5, 7.3], "range": [3.5, 3.0, 2.6], "range_without_RPBE": [0.4, 0.3, 0.2]}}}, "in_rev-vdW-DF2": {"apart": {"Al(Me-amd)*": "Al to 3 Al; N to 1 Al (×2); C to 1 Al", "Al*": "Al to 4 Al", "Me-amd*": "N to 1 Al (×2)"}, "along_the_path": {"before": {"eV_against_the_top_on_the_structures_mesh": -0.15, "parting_Al1–N6_Å": 2.09, "bonded": "Al to 4 Al and 1 Ru; N to 1 Al (×2)"}, "top": {"eV_against_the_top_on_the_structures_mesh": 0.0, "parting_Al1–N6_Å": 2.52, "bonded": "Al to 2 Al; N to 1 Al (×2)"}, "after": {"eV_against_the_top_on_the_structures_mesh": -0.47, "parting_Al1–N6_Å": 4.64, "bonded": "Al to 4 Al; N to 1 Al (×2)"}}, "at_the_top": {"bonds_to_the_slab_Å": {"Al1–Al(s)": [2.57, 2.66], "N6–Al(s)": [2.02], "N12–Al(s)": [2.0]}, "own_bonds_Å": {"C2–N6": 1.47, "N6–C7": 1.36, "C7–C8": 1.51, "C7–N12": 1.33, "N12–C13": 1.46}, "bader_charge_e": -0.99, "bader_charges_e": {"Al1": 0.07, "C2": 0.3, "N6": -1.39, "C7": 0.96, "C8": 0.01, "N12": -1.36, "C13": 0.32}, "work_function_eV": {"clean": 3.36, "with_it": 2.92}, "largest_move_of_a_slab_atom_Å": 0.19, "wavenumbers_cm-1": "64i 65 71 101 116 144 159 186 206 211 229 233 248 310 351 426 503 527 606 809 955 994 1024 1078 1086 1105 1130 1136 1335 1353 1373 1401 1410 1425 1431 1438 1446 1458 1494 2899 2903 2941 2961 2970 2985 2986 3022 3057", "structure_Å": "Al1 0.00 0.00 2.04; C2 0.72 -3.10 2.98; H3 -0.23 -3.34 2.48; H4 1.31 -4.03 3.06; H5 0.47 -2.73 3.98; N6 1.40 -2.08 2.16; C7 2.40 -1.38 2.76; C8 2.87 -1.78 4.13; H9 2.81 -2.86 4.27; H10 2.25 -1.31 4.91; H11 3.91 -1.47 4.30; N12 2.94 -0.32 2.14; C13 3.80 0.56 2.92; H14 3.85 1.53 2.41; H15 4.83 0.18 3.01; H16 3.39 0.74 3.93; Al(s) 0.38 1.78 0.10; Al(s) -1.41 -0.83 0.06; Al(s) 1.22 -2.38 0.18; Al(s) 2.83 0.02 0.17"}}, "run_times": ["a search for a fragment's poses with the learned potential PET-MAD (100 atoms): 986 s on 16 vCPUs (Intel Xeon).", "a search for a step's saddles with the learned potential PET-MAD (100 atoms): 1,564 s on 16 vCPUs (Intel Xeon).", "rev-vdW-DF2 search for a saddle and its ends in our DFT code, with the learned potential PET-MAD choosing the steps (100 atoms): 704 s on 16 vCPUs (AMD EPYC).", "rev-vdW-DF2 relaxation of a slab in our DFT code (84 atoms): 28 s on 16 vCPUs (AMD EPYC).", "rev-vdW-DF2 single point on a slab in our DFT code, with a search for lower electronic states, 3 runs (84 to 100 atoms): 16 to 392 s each on 16 vCPUs (AMD EPYC, Intel Xeon).", "r²SCAN+rVV10 single point on a slab in our DFT code, with a search for lower electronic states, 2 runs (84 to 100 atoms): 105 to 123 s each on 16 vCPUs (AMD EPYC).", "optB88-vdW single point on a slab in our DFT code, with a search for lower electronic states, 2 runs (84 to 100 atoms): 30 to 64 s each on 16 vCPUs (AMD EPYC, Intel Xeon).", "RPBE single point on a slab in our DFT code, with a search for lower electronic states, 2 runs (84 to 100 atoms): 25 to 31 s each on 16 vCPUs (AMD EPYC).", "searches for saddles and their ends with a learned potential, and not DFT (100 atoms): 26 s on one shared H100.", "rev-vdW-DF2 force constants of an adsorbate by finite differences in our DFT code, 3 runs (100 atoms): 617 to 897 s each on 16 vCPUs (AMD EPYC, Intel Xeon)."]}